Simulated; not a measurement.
{"formula": "C2H5Li2NO6S", "space_group": "Pna2_1", "property": "relaxed structure and formation energy", "method": {"name": "r²SCAN+rVV10", "program": "dft", "known_error": "On molecular and organic crystals with hydrogen in our tests, none with a Hubbard U, it put 14 formation energies 0.1 eV per atom below their measured enthalpies, and made volumes 5% too small, on average. Its competing phases and elements may have used any of our builds. Put on one zero, their energies agreed within 0.13 meV per atom in nine of ten, but about one magnetic run in fifty ended in another state."}, "notes": ["The hull is built from a list of measured and predicted phases of these elements, in the same method. Most of those were relaxed by a learned potential and then loosely by DFT, which in a few left the potential's cell as it was.", "The formation energy leaves out zero-point energy, which matters with so much hydrogen, and in our tests those of compounds rich in N–H bonds lay 0.06 to 0.19 eV per atom below their measured enthalpies.", "An organic compound can lie far above the hull and still keep, since its bonds change only over high barriers.", "The groups are judged by their atoms' distances, and leave out bonds to metals.", "A label such as Li1 counts that element's sites, in the structure's order.", "The formation energy is relative to bcc Li, graphite, O₂ molecules, N₂ molecules, H₂ molecules and orthorhombic S₈.", "Our list of phases has no other structure of this formula, so none was compared.", "The gap in r²SCAN+rVV10 is typically 20 to 30% too narrow, by our tests."], "structure": {"cell": {"a": 16.231, "b": 4.934, "c": 7.566}, "sites": [["Li", "4a", 0.1926, 0.2234, 0], ["Li", "4a", 0.2059, 0.2243, 0.4397], ["C", "4a", 0.0519, 0.7053, 0.6987], ["C", "4a", 0.0926, 0.4315, 0.7245], ["O", "4a", 0.0771, 0.7433, 0.2413], ["O", "4a", 0.0976, 0.3379, 0.8779], ["O", "4a", 0.1186, 0.3203, 0.5859], ["O", "4a", 0.1909, 0.4238, 0.2212], ["O", "4a", 0.1935, 0.8407, 0.0544], ["O", "4a", 0.2095, 0.8473, 0.3744], ["N", "4a", 0.0113, 0.7991, 0.8624], ["H", "4a", 0.015, 0.0127, 0.3423], ["H", "4a", 0.0055, 0.6923, 0.5947], ["H", "4a", 0.0354, 0.3291, 0.4013], ["H", "4a", 0.0521, 0.8076, 0.9657], ["H", "4a", 0.0983, 0.8545, 0.6604], ["S", "4a", 0.1669, 0.7144, 0.2241]], "relaxed_in": "r²SCAN+rVV10", "before_relaxation": {"source": "a measured one from the Crystallography Open Database", "space_group": "Pna2_1", "cell": {"a": 16.423, "b": 5.005, "c": 7.654}, "sites": [["Li", "4a", 0.1948, 0.2389, 0], ["Li", "4a", 0.2023, 0.2373, 0.4377], ["C", "4a", 0.0519, 0.6987, 0.6915], ["C", "4a", 0.0917, 0.4283, 0.7184], ["O", "4a", 0.0805, 0.762, 0.232], ["O", "4a", 0.1001, 0.3445, 0.8722], ["O", "4a", 0.1124, 0.3091, 0.582], ["O", "4a", 0.1917, 0.4462, 0.2202], ["O", "4a", 0.1978, 0.8563, 0.0587], ["O", "4a", 0.2082, 0.8604, 0.3741], ["N", "4a", 0.0181, 0.8043, 0.8554], ["H", "4a", 0.0041, 0.048, 0.3378], ["H", "4a", 0.0123, 0.683, 0.6018], ["H", "4a", 0.029, 0.295, 0.3678], ["H", "4a", 0.0538, 0.794, 0.9348], ["H", "4a", 0.0921, 0.82, 0.6548], ["S", "4a", 0.1686, 0.732, 0.2215]]}}, "values": {"formation_energy_eV_per_atom": -1.234, "energy_above_hull_meV_per_atom": 57, "cohesive_energy_eV_per_atom": 4.49, "band_gap_eV": 5.93, "gap_is_direct": false, "least_direct_gap_eV": 5.96, "density_g_per_cm3": 2.03, "volume_Å3_per_atom": 8.91, "magnetic_order": "none", "covalent_groups_of_non_metals_per_formula_unit": {"C2H5NO2": 1, "SO4": 1}, "dimensions_of_bonding": 2, "is_polar": true, "nearest_neighbours_Å": {"N–H": 1.03, "C–H": 1.09, "C–O": 1.25, "O–S": 1.47, "Li–O": 1.86}, "neighbours": {"Li1 and Li2": "4 O at 1.86 to 1.95 Å [LiO₄ tetrahedron, angles 105 to 115°]", "C1": "2 H at 1.09 Å (109° apart), 1 N at 1.48 Å and 1 C at 1.52 Å (N–C–C 111°)", "C2": "2 O at 1.25 and 1.26 Å (126° apart) and 1 C at 1.52 Å", "O1": "1 S at 1.47 Å", "O2 and O3": "1 C at 1.25 to 1.26 Å and 1 Li at 1.86 to 1.88 Å", "O4, O5 and O6": "1 S at 1.48 to 1.49 Å and 2 Li at 1.93 to 1.95 Å", "N": "3 H at 1.03 Å and 1 C at 1.48 Å", "H1 and H3": "1 N at 1.03 Å, facing 1 O at 1.83 to 1.94 Å (N–H···O 135 to 160°)", "H2 and H5": "1 C at 1.09 Å", "H4": "1 N at 1.03 Å, facing 1 O at 2.15 Å (N–H···O 149°)", "S": "4 O (1 at 1.47, 1 at 1.48 and 2 at 1.49 Å)"}, "shortest_distances_of_other_pairs_Å": {"Li–Li": 3.0}, "lowest_mixture_of_other_formulas": [{"formula": "NH4LiSO4", "space_group": "Pca2_1", "share_of_atoms": 0.647, "formation_energy_eV_per_atom": -1.291}, {"formula": "Li2CO3", "space_group": "C2/c", "share_of_atoms": 0.176, "formation_energy_eV_per_atom": -2.05, "structure_is_from": "the Materials Project"}, {"formula": "H2O", "space_group": "R-3", "share_of_atoms": 0.088, "formation_energy_eV_per_atom": -1.067, "structure_is_from": "the Materials Project"}, {"formula": "C", "share_of_atoms": 0.088}], "energy_above_that_mixture_meV_per_atom": 57}, "measured": ["Measured at an unlisted temperature: a = 16.423 Å, b = 5.005 Å and c = 7.654 Å (Acta Crystallographica C, 2004; COD 2014017). The relaxed volume is 3.7% smaller. In the measured cell, the relaxed fractional coordinates put every atom but H within 0.13 Å of its measured place, and every H within 0.31 Å. A measured place of H is often rough, above all where it was found with X-rays, which hardly see H and put it too near the atom that it is bonded to.", "Measured: volume 9.25 Å³/atom (293 K, diffraction)."], "notes_on_the_results": {"notes": ["DFT reaches this structure both by itself and after a learned potential has taken the relaxation's first steps. No distortion of lower symmetry was looked for, except any that an order of spins or orbitals brings, so the crystal may be unstable against one.", "Through its 4 O, each Li shares corners with 3 Li (Li–O–Li 102 to 118°) and 3 S. Through its 4 O, S shares corners with 6 Li. That count leaves out C and N.", "The strongest bonds, judged by their lengths, form layers, and the shortest contact between those is O–H at 1.83 Å. Between atoms other than H it is O–N at 2.77 Å.", "No moments survive from a start with parallel spins.", "The band gap is indirect, from Γ to the zone-boundary point k = (0, 0.5, 0). The least direct gap lies at the zone-boundary point k = (0, 0.5, 0). Here k is in the reciprocal axes of the conventional cell."]}, "run_times": {"relaxation_and_ground_state": ["The learned potential PET-MAD, first guess at the structure, which DFT may not use (68 atoms): 30 s on 4 vCPUs (AMD EPYC).", "r²SCAN+rVV10 single point, 2 runs (68 atoms, 18 k-points, spin-polarised): 20 to 21 s each on 16 vCPUs (AMD EPYC).", "r²SCAN+rVV10 relaxation, 4 runs (68 atoms): from 20 s (12 k-points, 6 steps) to 36 s (18 k-points, 10 steps) on 16 vCPUs (AMD EPYC), summing to 1.8 min.", "r²SCAN+rVV10 single point with band energies, 3 runs (68 atoms, 16 k-points): from 19 s (bands at 10 k-points) to 36 s (bands at 48 k-points) on 16 vCPUs (AMD EPYC), summing to 77 s.", "Together these used 63 vCPU-minutes."]}}